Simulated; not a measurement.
{"formula": "Ti2VO5", "space_group": "C2/c", "property": "electronic permittivity and Born charges", "method": {"name": "HSE06 perturbation theory, with the ions held, on the structure from r²SCAN+U (U = 1.4 eV on Ti and 1 eV on V), in its magnetic order and averaged over that order's domains", "program": "dft", "known_error": "In our tests of HSE06 on 15 magnetic insulators, beside four in which it gave no value or didn't finish, the electronic permittivity was typically 6% from the measured one, and no crystal's mean error was much over 10%, except in two compounds of Eu, whose values were 20 and 51% too high."}, "notes": ["The structure's stability wasn't tested in HSE06.", "The remaining notes are on the crystal's structure and ground state.", "In our tests on oxides, the gap in r²SCAN with a U missed measured ones by 0.5 eV on average, and was about as often too wide as too narrow.", "r²SCAN+U can choose the wrong magnetic order, or give one to a crystal that really has none."], "caution": "Some of these results are doubtful; see the notes after them.", "values": {"electronic_permittivity": null, "refractive_index": null, "principal_refractive_indices": null, "birefringence": null, "reflectance_below_the_gap": null, "electronic_polarisability_Å3_per_formula_unit": null, "electronic_permittivity_tensor": null, "born_charges_e": null}, "structure": {"cell": {"a": 10.082, "b": 5.119, "c": 7.095, "beta": 110.76}, "sites": [["Ti", "8f", 0.1321, 0.4853, 0.2159], ["V", "4a", 0, 0, 0], ["O", "4e", 0, 0.2132, 0.25], ["O", "8f", 0.0845, 0.3533, 0.9427], ["O", "8f", 0.1953, 0.1714, 0.6639]], "relaxed_in": "r²SCAN+U (U = 1.4 eV on Ti and 1 eV on V)", "starting_structure": "a calculated one from the Open Quantum Materials Database"}, "ground_state": {"method": "r²SCAN+U", "program": "dft", "energy_above_hull_meV_per_atom": 11, "magnetic_order": "antiferromagnetic"}, "notes_on_the_results": {"notes": ["The numbers that follow are only as calculated, and are too unsure to count as results. The response to a field didn't converge with the k-points of our usual mesh, and a run on a finer one gave no result.", "Electronic permittivity ε∞, with the ions held: 10.53 along b, and from 6.42 to 7.88 in the plane of a and c, with a mean of 8.28. Well below the gap and above the vibrations, the mean gives a refractive index of 2.877, and the birefringence is 0.711.", "Born charges in e, as means over directions: Ti +6.17 (principal values +5.48, +6.16 and +6.87), V +0.67 (principal values −1.14, +1.41 and +1.73), O1 −2.24 (principal values −2.98, −2.36 and −1.39), O2 −2.52 (principal values −4.24, −1.75 and −1.55), O3 −2.87 (principal values −5.35, −2.27 and −0.98).", "Where the gap without exact exchange is narrow or closed, as it is here, HSE06's electronic permittivity can be far off."]}, "run_times": {"this_property": ["HSE06 single point (32 atoms, 24 k-points, spin-polarised): 10 min on 16 vCPUs (Intel Xeon).", "HSE06 DFPT permittivity and Born charges with their ground state (32 atoms, 24 k-points, spin-polarised): 44 min on 32 vCPUs (AMD EPYC).", "PBEsol+U single point, 3 runs (32 atoms, spin-polarised): from 20 s (36 k-points) to 49 s (120 k-points) on 16 vCPUs (AMD EPYC), summing to 92 s.", "PBEsol+U search for the lowest filling of the orbitals (32 atoms, 8 k-points, spin-polarised, light settings): 10 s on 4 vCPUs (AMD EPYC).", "PBEsol+U single point with band energies, 3 runs (32 atoms, 120 k-points, spin-polarised): from 52 s (bands at 30 k-points) to 6.2 min (bands at 226 k-points) on 16 vCPUs (AMD EPYC), summing to 8.0 min.", "HSE06 DFPT permittivity and Born charges with their ground state, unfinished (32 atoms, 90 k-points, spin-polarised): 20 h on 32 vCPUs (AMD EPYC).", "Together these used 669 vCPU-hours."]}}